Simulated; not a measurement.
{"formula": "Ba4Fe3O10", "space_group": "Cmce", "property": "Bader charges", "method": {"name": "r²SCAN+U (U = 2.5 eV on Fe), with Bader's analysis of the density", "program": "our DFT code", "known_error": "In our tests on over 100 crystals, our DFT code's and VASP's mean charges of an element differed by 0.01 e in the median, and by about 0.3 e at most, in perchlorates, where our DFT code's match a calculation with all the electrons."}, "notes": ["Sites are numbered by element in the order of the structure's list, and are given only where an element's atoms differ by 0.05 e or more.", "A Bader charge is not an oxidation state: in a salt it's usually smaller, and in an alloy it also counts how the atoms share the space.", "Our own script averages the atoms' charges, and gives any maximum of the density on a bond between two like atoms of a non-metal or metalloid to those atoms.", "The remaining notes are on the crystal's structure and ground state.", "In our tests on oxides, the gap in r²SCAN with a U missed measured ones by 0.5 eV on average, and was about as often too wide as too narrow.", "r²SCAN+U can choose the wrong magnetic order, or give one to a crystal that really has none."], "caution": "The crystal's structure or ground state is in some doubt; see the notes after the results.", "structure": {"cell": {"a": 5.729, "b": 13.098, "c": 12.891}, "sites": [["Ba", "8f", 0, 0.0355, 0.361], ["Ba", "8f", 0, 0.2422, 0.1074], ["Fe", "4a", 0, 0, 0], ["Fe", "8f", 0, 0.1262, 0.8469], ["O", "8e", 0.25, 0.3774, 0.25], ["O", "8f", 0, 0.0287, 0.1467], ["O", "8f", 0, 0.2356, 0.3551], ["O", "16g", 0.22, 0.1017, 0.9685]], "relaxed_in": "r²SCAN+U (U = 2.5 eV on Fe)", "starting_structure": "a guess, made by putting other elements into another crystal's structure, and relaxing or resizing it with learned potentials"}, "values": {"mean_charges_e": {"Ba": 1.6, "Fe": 1.86, "O": -1.2}, "charges_of_unlike_sites_e": {"Fe1": 1.77, "Fe2": 1.9}, "mean_basin_volumes_Å3": {"Ba": 22.7, "Fe": 6.8, "O": 13.1}}, "ground_state": {"method": "r²SCAN+U", "program": "our DFT code", "energy_above_hull_meV_per_atom": 13, "magnetic_order": "ferrimagnetic", "kind_of_order_is_decided_in_this_method": false}, "notes_on_the_results": {"notes": ["The remaining notes are on the crystal's structure and ground state.", "The magnetic order is undecided, since the lowest states are too close to rank with confidence."]}, "run_times": {"this_property": ["Our DFT code, r²SCAN+U single point with Bader charges (34 atoms, 80 k-points, spin-polarised): 66 s on 16 vCPUs (AMD EPYC)."]}}